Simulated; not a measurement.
{"formula": "EuTiO3Cl", "space_group": "C2/m", "property": "orbital make-up of the electronic states", "method": {"name": "r²SCAN, with Löwdin's projections of the states", "program": "our DFT code", "known_error": "In our tests on 61 crystals, our DFT code and VASP agreed within 0.05 eV on a centre and 1 point on a share nine times in ten, but another choice of orbitals often changes a share by 10 to 60% of itself, and typically moves a centre by 0.1 eV, or by 0.3 for an early metal's d and 0.7 for a metal's p."}, "notes": ["Our DFT code projects the states on free atoms' orbitals, made orthogonal by Löwdin's method, and our own script averages over energy, so counts and shares are approximate.", "A shell's centre is the mean energy of the middle 80% of its filled states, over all its element's atoms, and its marks are the means around their 10% and 90% points. Its count includes its share of the bonds, so a formally empty shell has one too.", "What a shell has below the lowest energy that is counted, as in the 2s bands of N, O and F, is left out, so its count can be short.", "Energies are from the valence-band top, and states are counted down to −12 eV. A shell may have gaps between its marks, so its centre is a mean and needn't be a level. Weight in a distant band can pull a mark far out, and the centre too.", "The shares of the highest filled and the lowest empty state are means over any states that are degenerate with them. Those within 0.3 eV can differ, since a flatter band nearby can outweigh that state.", "The rest of the states lies in shells that aren't named, such as most elements' outer s, or in no orbital, as between the atoms. Most metals' empty p shells aren't projected on, so their neighbours' counts and shares take in part of that weight.", "The d shell of Eu is wide enough to take in part of the neighbours' states, so its weight in the filled states can be too high.", "These states are calculated without spin–orbit coupling, which would split Eu 4f.", "The remaining notes are on the crystal's structure and ground state.", "r²SCAN puts Eu's filled 4f levels too high, which narrows the gap of a compound of divalent Eu or closes it, and its volume can be 5% too small. It also binds trivalent Eu too weakly, by about 0.6 eV for each Eu atom beyond its usual error, in our test against measurement.", "Beside the open 4f shell of trivalent Ce, Eu or Yb, the gap in r²SCAN usually opens at the 4f levels, and was 4 to 8 times too narrow in our tests on five oxides.", "r²SCAN can choose the wrong magnetic order, or give one to a crystal that really has none."], "caution": "The crystal's structure or ground state is in some doubt; see the notes after the results.", "values": {"filled_shells": {"Eu 5d": {"electrons_per_atom": 1.2, "centre_eV": -2.74, "lower_mark_eV": -3.8, "upper_mark_eV": -1.1}, "Eu 4f": {"electrons_per_atom": 6.2, "centre_eV": -0.91, "lower_mark_eV": -1.8, "upper_mark_eV": -0.3}, "Ti 3d": {"electrons_per_atom": 1.9, "centre_eV": -3.11, "lower_mark_eV": -4.1, "upper_mark_eV": -1.4}, "O 2p": {"electrons_per_atom": 4.8, "centre_eV": -2.22, "lower_mark_eV": -3.9, "upper_mark_eV": -0.7}, "Cl 3p": {"electrons_per_atom": 5.4, "centre_eV": -2.07, "lower_mark_eV": -3.2, "upper_mark_eV": -1.1}}, "shares_within_0.3_eV_of_the_valence_band_top_percent": {"Eu 4f": 60, "O 2p": 30, "Cl 3p": 6, "Eu 5d": 1, "Ti 3d": 1, "the rest": 2}, "shares_within_0.3_eV_of_the_conduction_band_bottom_percent": {"Eu 4f": 85, "O 2p": 8, "Cl 3p": 4, "Eu 5d": 1, "Ti 3d": 1, "the rest": 2}, "shares_of_the_highest_filled_state_percent": {"Eu 4f": 51, "O 2p": 34, "Cl 3p": 12, "Ti 3d": 1, "Eu 5d": 1, "the rest": 2}, "shares_of_the_lowest_empty_state_percent": {"Eu 4f": 94, "O 2p": 2, "Cl 3p": 1, "Eu 5d": 1, "the rest": 1}, "other_spins_edge_below_the_valence_band_top_eV": 0.5, "other_spins_edge_above_the_conduction_band_bottom_eV": 2.9, "top_and_bottom_have_opposite_spins": false}, "structure": {"cell": {"a": 9.778, "b": 3.904, "c": 10.104, "beta": 106.62}, "sites": [["Eu", "4i", 0.2209, 0, 0.2043], ["Ti", "4i", 0.3803, 0, 0.5658], ["O", "4i", 0.168, 0, 0.4389], ["O", "4i", 0.3521, 0, 0.7411], ["O", "4i", 0.4233, 0, 0.3794], ["Cl", "4i", 0.112, 0, 0.9017]], "relaxed_in": "r²SCAN", "starting_structure": "a calculated one from the Materials Project"}, "ground_state": {"method": "r²SCAN", "program": "our DFT code", "energy_above_hull_meV_per_atom": 0, "magnetic_order": "ferromagnetic", "kind_of_order_is_decided_in_this_method": false}, "notes_on_the_results": {"notes": ["The remaining notes are on the crystal's structure and ground state.", "Its Eu has a moment of about 6 μB, which marks it as trivalent, or nearly so. The real trivalent ion has no moment in its ground state, since its orbital moment, which is left out here, cancels its spin. r²SCAN also puts its one empty majority-spin 4f level at or just above the Fermi level, which closes any real gap or makes it far too narrow.", "The magnetic order is undecided, since the lowest states are too close to rank with confidence.", "The gap depends on the order: in r²SCAN and on the same k-points, another state, with opposed spins and no net moment, has a gap that is 0.06 eV wider."]}, "run_times": {"this_property": ["Our DFT code, r²SCAN single point with density of states (12 atoms, 8×8×8 k-mesh, 16×16×16 k-mesh for the density of states, spin-polarised): 3.4 min on 16 vCPUs (AMD EPYC)."]}}